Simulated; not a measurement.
{"formula": "Sr2Pd4GeAs3", "space_group": "P-4m2", "property": "relaxed structure and formation energy", "method": {"name": "r²SCAN", "program": "dft", "known_error": "On compounds other than oxides and halides in our tests, it missed measured formation enthalpies by 0.06 eV per atom and volumes by 1.6% on average. Its competing phases and elements may have used any of our builds. Put on one zero, their energies agreed within 0.13 meV per atom in nine of ten, but about one magnetic run in fifty ended in another state."}, "notes": ["A learned potential took the relaxation's first steps, and DFT finished it. No distortion of lower symmetry was looked for, except any that an order of spins or orbitals brings, so the crystal may be unstable against one.", "The hull is built from a list of measured and predicted phases of these elements, in the same method. Most of those were relaxed by a learned potential and then loosely by DFT, which in a few left the potential's cell as it was.", "In our tests the cohesive energies of 22 transition metals missed by 0.4 eV per atom on average, and a compound carries its elements' errors in proportion.", "The states at the Fermi level are averaged over about 0.1 eV.", "A label such as Pd1 counts that element's sites, in the structure's order.", "Our list of phases has no other structure of this formula, so none was compared."], "values": {"formation_energy_eV_per_atom": -0.803, "energy_above_hull_meV_per_atom": 46, "cohesive_energy_eV_per_atom": 4.05, "band_gap_eV": 0.0, "states_at_fermi_level_per_eV_per_atom": 0.55, "unenhanced_sommerfeld_coefficient_mJ_per_K2_per_mol_of_atoms": 1.31, "density_g_per_cm3": 7.51, "volume_Å3_per_atom": 19.87, "magnetic_order": "none", "dimensions_of_bonding": 3, "is_polar": false, "nearest_neighbours_Å": {"Pd–As": 2.51, "Pd–Ge": 2.55, "Sr–As": 3.34}, "neighbours": {"Sr": "6 As (4 at 3.34 and 2 at 3.39 Å), 8 Pd at 3.37 Å and 2 Ge at 3.39 Å [SrAs₆ trigonal prism; 1 more As at 3.89 Å]", "Pd1 and Pd2": "4 As at 2.58 Å and 4 Pd at 3.11 Å [PdAs₄ tetrahedron, angles 106 to 117°]", "Pd3": "3 As (1 at 2.51 and 2 at 2.55 Å) and 2 Ge at 2.55 Å [PdAs₃, flat, with angles of 119 and 120°]", "Ge": "4 Pd at 2.55 Å, 4 As at 3.11 Å and 4 Sr at 3.39 Å", "As1": "4 Pd at 2.55 Å, 4 Ge at 3.11 Å and 4 Sr at 3.39 Å", "As2": "5 Pd (1 at 2.51 and 4 at 2.58 Å) and 4 Sr at 3.34 Å"}, "lowest_mixture_of_other_formulas": [{"formula": "Sr2Pd3As3", "space_group": "Immm", "share_of_atoms": 0.649, "formation_energy_eV_per_atom": -0.951, "structure_is_by_analogy": true}, {"formula": "Pd2Ge", "space_group": "P-62m", "share_of_atoms": 0.227, "formation_energy_eV_per_atom": -0.522, "structure_is_from": "the Materials Project"}, {"formula": "Sr3Ge2As4", "space_group": "P2_1/c", "share_of_atoms": 0.11, "formation_energy_eV_per_atom": -0.96, "structure_is_from": "the Materials Project"}, {"formula": "SrPd4As6", "space_group": "C2/c", "share_of_atoms": 0.015, "formation_energy_eV_per_atom": -0.581, "structure_is_by_analogy": true}], "energy_above_that_mixture_meV_per_atom": 46}, "structure": {"cell": {"a": 4.399, "c": 10.268}, "sites": [["Sr", "2g", 0, 0.5, 0.2483], ["Pd", "1a", 0, 0, 0], ["Pd", "1b", 0.5, 0.5, 0], ["Pd", "2g", 0, 0.5, 0.625], ["Ge", "1c", 0.5, 0.5, 0.5], ["As", "1d", 0, 0, 0.5], ["As", "2g", 0, 0.5, 0.8696]], "relaxed_in": "r²SCAN", "before_relaxation": {"source": "a calculated one from the Alexandria database", "space_group": "P-4m2", "cell": {"a": 4.431, "c": 10.348}, "sites": [["Sr", "2g", 0, 0.5, 0.2475], ["Pd", "1a", 0, 0, 0], ["Pd", "1b", 0.5, 0.5, 0], ["Pd", "2g", 0, 0.5, 0.6266], ["Ge", "1c", 0.5, 0.5, 0.5], ["As", "1d", 0, 0, 0.5], ["As", "2g", 0, 0.5, 0.8699]]}}, "notes_on_the_results": {"notes": ["Through its 6 As, Sr shares faces with 2 Sr, edges with 2 Sr, 9 Pd and 2 Ge, and corners with 8 Sr (Sr–As–Sr 125 to 137°), 10 Pd and 4 Ge. Through their 4 As, Pd1 and Pd2 each share edges with 4 Sr and 4 Pd, and corners with 8 Sr and 8 Pd (Pd–As–Pd 117 to 121°). Through its 3 As, Pd3 shares edges with 5 Sr and 2 Ge, and corners with 2 Sr, 10 Pd (Pd–As–Pd 105 to 121°) and 4 Ge. Through its 4 As, Ge shares edges with 4 Sr, 4 Pd and 4 Ge, and corners with 8 Sr, 8 Pd and 4 Ge (Ge–As–Ge 180°).", "The formation energy is relative to fcc Sr (ferromagnetic in r²SCAN, unlike the real metal; the moments lower that metal by about 8 meV per Sr atom), fcc Pd (ferromagnetic in r²SCAN, unlike the real metal; the moments lower that metal by about 10 meV per Pd atom), diamond Ge and black As (not its usual form).", "No lower state came from starting with parallel or opposed spins."]}, "run_times": {"relaxation_and_ground_state": ["The learned potential PET-MAD, first guess at the structure, which DFT may not use (10 atoms): 10 s on 4 vCPUs (AMD EPYC).", "r²SCAN single point, 9 runs (10 atoms): from 11 s (196 k-points, light settings) to 37 s (432 k-points) on 4 vCPUs (AMD EPYC), summing to 3.0 min.", "r²SCAN single point, 3 runs (20 atoms, spin-polarised, light settings): from 25 s (96 k-points) to 42 s (128 k-points) on 16 vCPUs (AMD EPYC), summing to 93 s.", "r²SCAN relaxation (10 atoms, 196 k-points, 5 steps): 14 s on 16 vCPUs (AMD EPYC).", "r²SCAN single point with band energies (10 atoms, 256 k-points, bands at 115 k-points): 11 s on 16 vCPUs (AMD EPYC).", "Together these used 44 vCPU-minutes."]}}